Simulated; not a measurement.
{"formula": "Rb4U3NpO12", "space_group": "Im-3m", "property": "magnetic ordering temperature, exchange couplings and magnons", "method": {"name": "r²SCAN+U (U = 1 eV on uranium and 1 eV on Np) fit to collinear orders' energies, with a classical Monte Carlo", "program": "The DFT code and UppASD 6.0.2", "known_error": "Our tests had too few crystals with such spins to give its error."}, "notes": ["Because of the f moments of Np and U, none of the figures below is given as a value.", "The couplings are from the energies of collinear orders, with the relaxed crystal held. 13 runs were made, in cells of up to 40 atoms. The k-meshes have 18 to 27 points. The order's distortion, which is averaged out of the structure, is left out of these runs too. It lowers the calculated order, so the model can understate that order's stability and its ordering temperature.", "The Curie–Weiss temperature is much rougher than an ordering temperature, and can have the wrong sign where couplings compete.", "With a U the couplings and magnons may still be too strong. Classical spins order too low, which can hide that in the temperature.", "The remaining notes are on the crystal's structure and ground state.", "The ground state's moments on uranium and neptunium are the spins alone, without the orbital moments that spin–orbit coupling brings. The real moments on uranium and neptunium, and their order, may be quite different, or they may vanish.", "In our tests on UO₂, CeO₂ and CeF₃, the gap in r²SCAN+U was about 1 to 3 eV too narrow (against the measured gaps in Chen and Kaltsoyannis, J. Phys. Chem. C 126, 11426, 2022; Lukens et al., Chemical Science, 2023; and Itoh et al., Journal of Luminescence, 2009).", "With spin–orbit coupling a gap in r²SCAN+U is usually too narrow, so it needn't be nearer the real one than the gap without.", "r²SCAN+U can choose the wrong magnetic order, or give one to a crystal that really has none."], "caution": "Some of these results are doubtful; see the notes after them.", "structure": {"cell": {"a": 8.661}, "sites": [["Rb", "8c", 0.25, 0.25, 0.25], ["U", "6b", 0, 0.5, 0.5], ["Np", "2a", 0, 0, 0], ["O", "12d", 0.25, 0, 0.5], ["O", "12e", 0.2495, 0, 0]], "relaxed_in": "r²SCAN+U (U = 1 eV on uranium and 1 eV on Np)", "starting_structure": "a calculated one from the Alexandria database"}, "values": {"neel_temperature_K": null}, "ground_state": {"method": "r²SCAN+U", "program": "dft", "energy_above_hull_meV_per_atom": 18, "magnetic_order": "antiferromagnetic"}, "notes_on_the_results": {"notes": ["They are fitted to E = −Σ J e·e over pairs of unit vectors, so a positive J favours parallel spins. There are 7 couplings, out to 8.7 Å, which take in those of longer bonds. Of the couplings, 3 are too small to tell from none, and taken as none. The fit has no separate term for 2 bonds within that reach, the shortest at 8.66 Å, so their couplings are either missing or taken in by others. The fit misses the energies by 0.03 meV per spin, where those energies span 16 meV per spin. The spins are U 1.0 and Np 2.0 μB, by the orders' net moments. Spin–orbit coupling is left out, and the functional describes the f moments of Np and U badly, so what follows may be far from the truth.", "The chief couplings in meV, each with the first atom's number of such neighbours and how their spins lie: U–U −2.62 (4 at 4.33 Å, opposed), −0.03 (8 at 6.12 Å, parallel); U–Np −2.86 (2 at 4.33 Å, opposed), +0.03 (4 at 6.12 Å, parallel).", "All of one atom's couplings add up to: U +16.0, Np +17.5 meV. In such a sum each counts as positive where it favours this order. In the model, parallel spins lie 16 meV per spin above this order, with the structure held.", "In the model this order is stable against every small turn, so no spiral, canting or other order lies lower.", "In a classical Monte Carlo (UppASD) it orders at 45 K, against 64 K in mean field. The Curie–Weiss temperature is −55 K for these classical spins.", "Magnons, by UppASD's linear spin-wave theory without anisotropy: their band is 32 meV wide, and long waves travel at 8.7 km/s.", "With the same couplings, quantum spins that all had one S would have mean-field and Curie–Weiss temperatures (S + 1)/S times as large as these classical ones. But the model's moments differ in size, and if the real spins do too, no such factor holds.", "The remaining notes are on the crystal's structure and ground state.", "An order of the f orbitals strains the crystal by up to 0.2% and shifts atoms by up to 0.01 Å, which is averaged out in the structure that is given.", "The ground state's band edges weren't searched for again with spin–orbit coupling, so its gap with that may be too wide."]}, "run_times": {"this_property": ["r²SCAN+U single point, 7 runs (3×3×3 k-mesh, spin-polarised): from 36 s (20 atoms) to 2.5 min (40 atoms) on 4 vCPUs (Intel Xeon), summing to 11 min.", "r²SCAN+U single point, 6 runs (40 atoms, spin-polarised): from 57 s (3×3×3 k-mesh) to 3.5 min (18 k-points) on 16 vCPUs (Intel Xeon), summing to 12 min.", "UppASD, classical Heisenberg Monte Carlo temperature scan with the model's ground state and spin waves (8 spins and 72 couplings per cell, supercells of some thousands of spins): 13 s on 16 vCPUs (Intel Xeon).", "Together these used 4.1 vCPU-hours."]}}